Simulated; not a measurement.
{"formula": "Sr2ScZrO6", "space_group": "P2_1/c", "property": "plasma frequency and Fermi velocity", "method": {"name": "r²SCAN", "program": "The DFT code and BoltzTraP2 26.3.1", "known_error": "In our tests on 28 metals, its plasma frequencies missed the measured ones by 13% in the median and were mostly too high, most of all in the magnets Fe and FeSn, at 1.7 and 2.6 times the measured."}, "notes": ["BoltzTraP2 interpolated the bands from 1505 irreducible k-points. The sums over the Fermi surface are at 300 K, without spin–orbit coupling. The plasma frequency is Drude's, unscreened. All electrons are taken to have one mean free path λ, which isn't calculated. Correlations that make electrons heavier are left out.", "These are the figures of the magnetic order that is given, and can change much with that order.", "The remaining notes are on the crystal's structure and ground state.", "r²SCAN can give a metal moments that are too large, or that the real one lacks, and can choose the wrong order."], "caution": "The crystal's structure or ground state is in some doubt; see the notes after the results.", "structure": {"cell": {"a": 5.78, "b": 5.831, "c": 10.018, "beta": 125.13}, "sites": [["Sr", "4e", 0.2423, 0.0311, 0.7494], ["Sc", "2a", 0, 0, 0], ["Zr", "2d", 0.5, 0, 0.5], ["O", "4e", 0.1799, 0.2166, 0.4635], ["O", "4e", 0.2468, 0.7181, 0.4625], ["O", "4e", 0.3208, 0.018, 0.2504]], "relaxed_in": "r²SCAN", "starting_structure": "a calculated one from the Alexandria database"}, "values": {"plasma_frequency_eV": 1.17, "rms_fermi_velocity_1e5_m_per_s": 1.05, "resistivity_times_mean_free_path_1e-16_ohm_m2": 40.5, "lowest_plasma_frequency_eV": 1.11, "highest_plasma_frequency_eV": 1.2, "resistivity_times_mean_free_path_along_best_axis_1e-16_ohm_m2": 38.0, "resistivity_times_mean_free_path_along_worst_axis_1e-16_ohm_m2": 43.8, "spin_polarisation_of_current_percent": -100}, "ground_state": {"method": "r²SCAN", "program": "dft", "energy_above_hull_meV_per_atom": 83, "magnetic_order": "ferromagnetic"}, "notes_on_the_results": {"notes": ["The plasma frequency is 1.20 eV normal to the ab plane, 1.19 along b and 1.11 along a, with a root mean square of 1.17.", "The resistivity times λ is 38.0 × 10⁻¹⁶ Ω m² along b, 40.2 at 5° from the normal to the ab plane and 43.8 at 5° from a, with a harmonic mean of 40.5.", "The mean plasma frequency is 0.01 eV for the majority spin and 1.17 eV for the minority spin, which add in squares. In these sums the two spins have 0.00 and 0.65 states per eV and atom. With one relaxation time, the current's spin polarisation is 100%, in favour of the minority spin.", "The remaining notes are on the crystal's structure and ground state.", "The crystal's carriers and moments are those of holes in its anions' p bands. A functional without exact exchange spreads such holes too far, and so can a hybrid on the same symmetric structure. A real crystal would probably trap them, on single anions or in bonds between two, and not be a magnetic metal."]}, "run_times": {"this_property": ["r²SCAN single point with band energies, 9 runs (20 atoms, 350 k-points, spin-polarised): from 50 s (bands at 502 k-points) to 86 s (bands at 320 k-points) on 16 vCPUs (AMD EPYC), summing to 9.4 min.", "BoltzTraP2, band interpolation and Boltzmann transport, 4 runs (20 atoms, 21 bands): from 6 s (84 irreducible k-points) to 21 s (1,505 irreducible k-points) on 4 vCPUs (AMD EPYC), summing to 41 s.", "Together these used 2.6 vCPU-hours."]}}